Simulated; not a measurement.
{"formula": "KPuVBr6", "space_group": "P-31c", "property": "refractive index and optical absorption", "method": {"name": "r²SCAN+U+rVV10 by independent particles, moved to HSE06's gap, without excitons, local fields, phonons or spin–orbit coupling", "program": "dft", "known_error": "We have no test on magnets, and in our tests on 54 other crystals with direct gaps over 1.2 eV, it missed the refractive index measured below the gap by 3% on average."}, "notes": ["Spin–orbit coupling, which is left out, splits a partly filled f shell, and may change the gap and this spectrum markedly.", "The onsets share the error of HSE06's gap. We have no test on such magnets, and in our tests on four magnetic dioxides of actinides HSE06 missed the measured gap by 0.3 eV on average.", "The remaining notes are on the crystal's structure and ground state.", "A partly filled 5f shell has several states in r²SCAN, and a calculation can end in one that is up to 0.1 eV per atom above the lowest, with another gap and another ranking of the magnetic orders.", "r²SCAN puts the filled 5f levels of plutonium too high and the empty ones too low, so the real gap may be much wider than r²SCAN's, as it was by 1.5 to 2 eV in our tests of three dioxides.", "With spin–orbit coupling a gap in r²SCAN+U+rVV10 is usually too narrow, so it needn't be nearer the real one than the gap without.", "r²SCAN+U+rVV10 can choose the wrong magnetic order, or give one to a crystal that really has none."], "caution": "Some of these results are doubtful; see the notes after them.", "structure": {"cell": {"a": 7.132, "c": 13.805}, "sites": [["K", "2b", 0, 0, 0], ["Pu", "2c", "1/3", "2/3", 0.25], ["V", "2d", "2/3", "1/3", 0.25], ["Br", "12i", 0.0234, 0.3761, 0.636]], "relaxed_in": "r²SCAN+U+rVV10 (U = 1 eV on V)", "starting_structure": "a calculated one from the Alexandria database"}, "values": {"refractive_index_at_long_wavelengths": 1.79, "electronic_permittivity": 3.19, "refractive_index_at_589_nm": 1.83, "refractive_index_at_589_nm_by_polarisation": {"across c": 1.85, "along c": 1.78}, "birefringence_at_long_wavelengths": 0.056, "birefringence_at_589_nm": 0.078, "abbe_number": null, "onset_of_direct_absorption_at_1_per_μm_eV": 2.79, "onset_above_band_gap_eV": 0.07, "onset_of_direct_absorption_at_10_per_μm_eV": 5.08, "direct_absorption_at_589_nm_per_μm": 0, "efficiency_of_an_ideal_solar_cell_0.5_μm_thick_by_direct_absorption_percent": 5.4}, "ground_state": {"method": "r²SCAN+U+rVV10", "program": "dft", "energy_above_hull_meV_per_atom": 50, "magnetic_order": "ferromagnetic", "kind_of_order_is_decided_in_this_method": false}, "notes_on_the_results": {"notes": ["Every transition is moved up by 1.61 eV, which makes the least direct gap 2.71 eV, as in HSE06. That is also its band gap.", "The transition across r²SCAN+U+rVV10's least direct gap, at M, is forbidden or nearly so: its Kane energy 2|p|²/m is under 0.01 eV. No transition at that point up to 3.0 eV higher has a mean Kane energy of 1 eV.", "Some polarisation reaches 1 per μm at 2.77 eV, but from 3.51 to 4.60 eV none does, and only at 4.65 eV do they all. By axis, it is first reached at 2.78 eV across c and 4.60 eV along c. In between, the strongest absorption falls back to 0.00 per μm, at 3.84 eV.", "Up to 10 eV, the mean ε₂, smoothed by 0.1 eV, has peaks of 0.49 at 3.0 eV, 1.4 at 5.5 eV and 4.1 at 7.9 eV.", "The mean index rises by 0.0481 from 656 to 486 nm, for an Abbe number of 17.2, which doesn't count, since the crystal absorbs at or near those wavelengths.", "The mean indices, the absorption, its onsets and the efficiency are from n and k averaged over the three principal polarisations, whose permittivities are the eigenvalues of the complex tensor. The electronic permittivity is the mean of those eigenvalues in the static limit, and so needn't be the mean index squared.", "Sunlight (AM1.5G) offers 3.9 mA/cm² above the band gap of 2.71 eV, of which a film 500 nm thick on a mirror, with no reflection at its front, absorbs 2.4. With only the radiative loss of a perfect absorber with that gap, a film's efficiency would be 5.4%. That is as uncertain as the absorption near the edge.", "The shift exceeds the gap that it corrects, so the strength of the absorption near the edge is uncertain. Where that absorption is strong, the index is uncertain too, even at long wavelengths. A first run for the spectrum, which isn't listed, settled in another electronic state. It was repeated from the ground state's saved density, and its time includes finding that density again. That density is from an SCF without the optical output, with a smearing of 0.05 eV, starting moments of up to 4.82 μB (the ground state's reach 4.82) and the setting mixing: {negative_modes: turned}. The listed iterations are the optical run's alone. In a magnet one shift for all transitions is crude, and those within an ion's own shell, which colour many such crystals, are missing. Its magnetic order, with its orbitals, has less symmetry than the given structure, and so adds to any difference between polarisations. Domains, or warmth, would average that part out. With Pu, spin–orbit coupling could lower the edge by anything from almost nothing to about 1.2 eV, and no value from this spectrum is corrected for that. If p, d or f levels of Pu form a band edge, spin–orbit coupling mixes them, which can brighten a weak or forbidden transition, though not one that parity forbids, and can shrink the spread between polarisations. r²SCAN+U+rVV10 misplaces the f levels of Pu, so the transitions from or to them are unreliable.", "The order of its orbitals, or a slight distortion, splits polarisations that the given structure makes alike, so the spread of the onsets is unsure, and the birefringence may owe something to that order.", "A weaker band lies below the main absorption, and the onset at 1 per μm may be either's.", "The remaining notes are on the crystal's structure and ground state.", "The ground state's moments on plutonium are the spins alone, without the orbital moments that spin–orbit coupling brings. The real moments on plutonium, and their order, may be quite different, or they may vanish.", "The magnetic order is undecided, since the lowest states are too close to rank with confidence.", "A distortion to a lower symmetry shifts atoms by up to 0.02 Å, which is averaged out in the structure that is given."]}, "run_times": {"this_property": ["HSE06 single point with band energies, 2 runs (18 atoms, 18 k-points, bands at 4 k-points, spin-polarised): 4.4 to 8.0 min each on 32 vCPUs (Intel Xeon).", "PBEsol+U single point, 3 runs (18 atoms, 4 k-points, spin-polarised): 20 s to 2.0 min each on 4 vCPUs (Intel Xeon), summing to 3.0 min.", "PBEsol+U search for the lowest filling of the orbitals (18 atoms, 4 k-points, spin-polarised, light settings): 4.9 min on 4 vCPUs (Intel Xeon).", "r²SCAN+U+rVV10 single point with independent-particle optics, 2 runs (18 atoms, 75 k-points, spin-polarised): 12 min (1 k-point for the optics, 64 empty bands) and 70 min (138 empty bands, k·p interpolation between the k-points) on 16 vCPUs (Intel Xeon).", "Together these used 29 vCPU-hours."]}}